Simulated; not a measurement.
{"formula": "CaYAuSi3", "space_group": "Fmmm", "property": "Mössbauer parameters", "of": {"nucleus": "197Au"}, "method": {"name": "r²SCAN", "program": "dft", "known_error": "Those of linear gold(I) were 11 to 38% too small, and those of square-planar gold(III) up to 1.9 mm/s off, most of all where the measured one is near zero."}, "notes": ["Spin–orbit coupling is left out, which can move the gradients at and beside Au. In our tests it moved some heavy elements' by next to nothing, and Bi's in Bi₂Se₃ by over half.", "The line was fitted to shifts from −1.47 to +2.45 mm/s, so one outside that range may be further off."], "values": {"sites": {"Au": {"isomer_shift_mm_per_s": null, "quadrupole_splitting_mm_per_s": 1.58, "Vzz_1e21_V_per_m2": 14.9, "asymmetry": 0.12, "Vzz_axis": "along b"}}}, "structure": {"cell": {"a": 8.199, "b": 8.482, "c": 14.134}, "sites": [["Ca", "8h", 0, 0.249, 0], ["Y", "8f", 0.25, 0.25, 0.25], ["Au", "8i", 0, 0, 0.3336], ["Si", "8i", 0, 0, 0.1646], ["Si", "16n", 0.2458, 0, 0.083]], "relaxed_in": "r²SCAN", "starting_structure": "a calculated one from the Open Quantum Materials Database"}, "ground_state": {"method": "r²SCAN", "program": "dft", "energy_above_hull_meV_per_atom": 26, "magnetic_order": "none"}, "notes_on_the_results": {"notes": ["The parameters are for atoms at rest. Velocities are for the γ ray of 77.3 keV. The splitting has the sign of eQVzz, for the ground level's tabulated quadrupole moment Q of +547 mb (Stone, IAEA, INDC(NDS)-0833, 2021).", "At Au the isomer shift comes out as +4.24 mm/s.", "By Löwdin's projections in the DFT code, Au's d orbitals hold 9.53 electrons, and dxy + dx²−y² − (dxz + dyz)/2 − dz² is −0.10, with z along the axis of Vzz. These counts move charge from anions to cations, so they compare only between sites with like neighbours, and to about 0.03 electron. A positive imbalance makes Vzz more positive, but uneven p orbitals, which aren't counted, often outweigh it.", "The isomer shift is against a source in Pt, from the density at the nucleus by a straight line that is fitted to the measured shifts of 12 sites. It misses those by nearly a fifth of their range, so the shift isn't given as a value."]}, "run_times": {"this_property": ["r²SCAN single point with electric field gradients (12 atoms, 864 k-points): 60 s on 4 vCPUs (Intel Xeon).", "r²SCAN single point with electric field gradients on a coarser k-mesh as a check (12 atoms, 360 k-points): 56 s on 4 vCPUs (Intel Xeon).", "r²SCAN single point (12 atoms, 360 k-points): 10 s on 16 vCPUs (AMD EPYC).", "Together these used 10 vCPU-minutes."]}}